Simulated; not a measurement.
{"formula": "Ag2In3Ga9", "space_group": "Immm", "property": "orbital make-up of the electronic states", "method": {"name": "r²SCAN, with Löwdin's projections of the states", "program": "our DFT code", "known_error": "In our tests on 61 crystals, our DFT code and VASP agreed within 0.05 eV on a centre and 1 point on a share nine times in ten, but another choice of orbitals often changes a share by 10 to 60% of itself, and typically moves a centre by 0.1 eV, or by 0.3 for an early metal's d and 0.7 for a metal's p."}, "notes": ["Our DFT code projects the states on free atoms' orbitals, made orthogonal by Löwdin's method, and our own script averages over energy, so counts and shares are approximate.", "A shell's centre is the mean energy of the middle 80% of its filled states, over all its element's atoms, and its marks are the means around their 10% and 90% points. Its count includes its share of the bonds, so a formally empty shell has one too.", "Energies are from the Fermi level, and states are counted down to −12 eV, or −17 for In 5s, In 5p, Ga 4s and Ga 4p. A shell may have gaps between its marks, so its centre is a mean and needn't be a level. Weight in a distant band can pull a mark far out, and the centre too.", "Densities of states are of both spins, and are converged to about 5%, except beside narrow peaks and in dips. Those at the Fermi level are averaged over about 0.1 eV, so beside a steep edge they take in its tail.", "The rest of the states lies in shells that aren't named, such as most elements' outer s, or in no orbital, as between the atoms. Most metals' empty p shells aren't projected on, so their neighbours' counts and shares take in part of that weight.", "These states are calculated without spin–orbit coupling, which would split In 5p."], "structure": {"cell": {"a": 4.241, "b": 10.41, "c": 12.565}, "sites": [["Ag", "4g", 0, 0.2952, 0], ["In", "2b", 0, 0.5, 0.5], ["In", "4j", 0.5, 0, 0.3191], ["Ga", "2c", 0.5, 0.5, 0], ["Ga", "8l", 0, 0.1234, 0.1631], ["Ga", "8l", 0, 0.217, 0.358]], "relaxed_in": "r²SCAN", "starting_structure": "a calculated one from the Alexandria database"}, "values": {"filled_shells": {"Ag 4d": {"electrons_per_atom": 9.7, "centre_eV": -5.49, "lower_mark_eV": -6.4, "upper_mark_eV": -4.1}, "In 5s": {"electrons_per_atom": 1.3, "centre_eV": -4.13, "lower_mark_eV": -8.4, "upper_mark_eV": -0.8}, "In 5p": {"electrons_per_atom": 1.5, "centre_eV": -4.23, "lower_mark_eV": -9.2, "upper_mark_eV": -0.7}, "Ga 4s": {"electrons_per_atom": 1.2, "centre_eV": -5.94, "lower_mark_eV": -9.8, "upper_mark_eV": -1.5}, "Ga 4p": {"electrons_per_atom": 2.0, "centre_eV": -3.83, "lower_mark_eV": -8.4, "upper_mark_eV": -0.7}}, "states_at_the_fermi_level_per_eV_per_atom": 0.33, "mean_states_per_eV_per_atom_in_ranges_from_the_fermi_level": {"−1.5 to 0 eV": 0.37, "−0.3 to 0 eV": 0.33, "0 to 0.3 eV": 0.34, "0 to 1.5 eV": 0.35}, "shares_at_the_fermi_level_percent": {"Ga 4p": 53, "Ga 4s": 16, "In 5p": 13, "In 5s": 11, "Ag 4d": 3, "the rest": 5}, "states_at_the_fermi_level_per_eV_per_atom_of_its_element": {"Ag 4d": 0.06, "In 5s": 0.16, "In 5p": 0.21, "Ga 4s": 0.082, "Ga 4p": 0.27}}, "ground_state": {"method": "r²SCAN", "program": "our DFT code", "energy_above_hull_meV_per_atom": 86, "magnetic_order": "none"}, "notes_on_the_results": {"notes": ["Within 1.5 eV of the Fermi level the density of states, per eV and atom and averaged over about 0.1 eV, is highest (0.43) at the upper end of that range. Within 1.5 eV of the Fermi level it is lowest (0.30) at +0.55 eV."]}, "run_times": {"this_property": ["Our DFT code, r²SCAN single point with density of states (14 atoms, 9×9×9 k-mesh, 17×17×17 k-mesh for the density of states): 2.3 min on 16 vCPUs (AMD EPYC)."]}}